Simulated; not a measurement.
{"property": "adsorption energy", "adsorbate": "phenol", "adsorbate_name": "phenol", "adsorbate_formula": "C6H6O", "surface": "bare W(110)", "series": ["Adsorption of water and the alcohols, ROH, on bare W(110), changing the group R", "Adsorption of substituted benzenes on bare W(110), changing the substituent", "Adsorption of phenol on the close-packed faces of bare metals, changing the metal", "Adsorption of phenol on the metals, nitrides and oxides that meet in selective deposition, changing the surface"], "definition": "The energy of the slab with one adsorbate, less those of the relaxed clean slab and the free adsorbate, so that a negative one means binding. It has no zero-point, thermal or spin–orbit term.", "method": "Plane-wave PAW DFT, with a dipole correction and Gaussian smearing of 0.2 eV, extrapolated to none. r²SCAN+rVV10 relaxed the slabs at a cutoff of 570 eV with a Γ-centred 3×3 mesh. rev-vdW-DF2 and vdW-DF2 each relaxed the lowest structure and its references again, with no search of its own (so a looser form may be lower in it) and with the slab scaled to its own lattice, at 510 eV (570 for vdW-DF2). The free adsorbate is in a box, at Γ with 0.01 eV of smearing, relaxed from a conformer that the learned potential OrbMol chose. The DFT code's cutoffs are the middle of a smooth edge, and its single points have its search for lower electronic states. The slab's runs have no spin.", "slab": "The slab was cut from the bulk crystal, with 4 atomic layers. The lowest 2 are held at the bulk's places. Its cell has 64 W, and one adsorbate on one side, which is 0.88 per nm².", "search": "The learned potential PET-MAD with D3 and another learned potential proposed poses from 240 starts and 64 further moves. DFT took a few steps in 10 trials, and went on to relax 3. The search was for the whole molecule, and didn't look for its reactions, whose products may lie much lower. Starts were put in contact, so a barrier may lie between the gas and a structure here.", "known_errors": "Against 16 measured energies of NH₃ and small organic molecules on Cu, Ag, Au and Pt, r²SCAN+rVV10 failed our check. It missed them by 0.22 eV on average (31% of their mean), always binding too strongly, and changes between like cases by 0.22 eV (42%). The other methods' errors in the energies were 11% in rev-vdW-DF2, 34% in vdW-DF2 and 55% in RPBE (4 cases). Against the RPA on its own structures, on Cu, Ru, Mo and TiN, r²SCAN+rVV10 bound molecules more strongly by 0.42 eV on average (44%, in 38 cases), and atoms and radicals by 0.45 eV (12%, in 17). rev-vdW-DF2 did so by 21% and 13%. In 70 random cases, two searches that were at least as thorough as this one differed by over 0.05 eV in five (by up to 1.2 eV, or about 50%), and in a sixth only one of them found a minimum with the molecule whole. So a lower structure is missed in a few per cent or more. In 25 cases, 1.3 to 2 times the area moved the energy by 0.02 eV on average (1%), and 0.19 at most. On ten metallic faces two more held layers moved CO's and O's energies by 0.06 eV on average (2%), and by 0.13 at most.", "adsorption_energy_eV": {"r²SCAN+rVV10": -3.15, "rev-vdW-DF2": -2.71, "vdW-DF2": -0.83}, "agreement": "The 3 functionals agree on the sign. They span 2.32 eV, or 74% of r²SCAN+rVV10's value.", "log10_of_the_desorption_rate_per_s": {"about": "Only an estimate, which takes the binding energy for the barrier. Its prefactor of 1e16 per second is assumed, and could be off by two or three powers of ten. Each 0.1 eV of error in the energy is about another, and r²SCAN+rVV10 mostly binds too strongly, so the true rate is probably higher, and may lie outside the range. A reaction may come first.", "150 °C": {"r²SCAN+rVV10": -22, "range_over_the_functionals": [-22, 6]}, "300 °C": {"r²SCAN+rVV10": -12, "range_over_the_functionals": [-12, 9]}}, "in_r²SCAN+rVV10": {"geometry": {"about": "A bond here is a distance within 0.4 Å of the sum of two covalent radii, or 0.3 Å with H.", "binding": "5 of its C are each bonded to 1 W of the surface; 1 of its C is bonded to 2 W of the surface; its O is bonded to 1 W of the surface.", "bonds_to_the_surface": {"adsorbate C (which had bonds to 2 C and 1 H) to surface W": {"ang": [2.18, 2.18, 2.21, 2.45, 2.5, 2.54], "bond_index_ICOBI": [0.5, 0.47, 0.47, 0.28, 0.23, 0.21]}, "adsorbate O (which had bonds to 1 C and 1 H) to surface W": {"ang": [2.35], "bond_index_ICOBI": [0.23]}, "adsorbate C (which had bonds to 2 C and 1 O) to surface W": {"ang": [2.46], "bond_index_ICOBI": [0.23]}}, "height_of_its_lowest_C_over_the_outermost_W_ang": 1.95, "its_most_changed_bonds_free_and_adsorbed_ang": {"C–C": [[1.387, 1.47], [1.391, 1.471], [1.389, 1.463], [1.392, 1.458]], "C–O": [[1.364, 1.417]], "C–H": [[1.083, 1.109], [1.083, 1.087], [1.083, 1.082], [1.082, 1.083]]}, "largest_move_in_the_slab_but_for_H_ang": {"W": 0.12}, "shortest_distance_to_its_periodic_images_ang": 5.77}, "parts_of_the_energy_eV": {"straining_the_slab": 0.28, "straining_the_adsorbate": 2.29, "between_its_periodic_images_without_the_slab": 0.01, "joining_the_two_in_those_shapes": -5.73}, "rVV10's_term_within_the_whole_eV": -0.78, "bader_charges_e": {"net_on_the_adsorbate's_atoms": -1.19, "at_its_closest_bonds_before_and_after": {"adsorbate O (which had bonds to 1 C and 1 H)": [-1.15, -1.16], "adsorbate C (which had bonds to 2 C and 1 O)": [0.53, 0.26], "adsorbate C (which had bonds to 2 C and 1 H)": [-0.02, -0.22], "surface W": [-0.06, 0.33]}}, "dipole_of_the_free_adsorbate_debye": 1.26, "work_function_clean_and_covered_eV": [4.99, 3.97], "d_band_centre_of_the_clean_site_from_the_fermi_level_eV": {"W": 0.0}, "other_relaxed_structures": [{"binding": "6 of its C are each bonded to 1 W of the surface; its O is bonded to 1 W of the surface.", "closest_bonds": ["adsorbate C (which had bonds to 2 C and 1 H) to surface W, 2.15 Å", "adsorbate C (which had bonds to 2 C and 1 H) to surface W, 2.22 Å"], "energy_from_the_same_zero_eV": -3.04}], "structure": {"about": "In Å, from the slab's nearest atom, with z along the outward normal.", "cell_ang": [[10.951, 0.0, 0.0], [-3.65, 10.325, 0.0], [0.0, 0.0, 28.0]], "adsorbate": ["O 1.26 2.32 2.23", "C 0.01 1.70 2.00", "C -1.12 2.57 2.12", "C -2.42 1.94 1.85", "C -2.60 0.51 2.13", "C -1.42 -0.31 2.12", "C -0.07 0.25 2.17", "H 1.92 1.66 2.50", "H -1.03 3.50 2.68", "H -3.28 2.57 2.15", "H -3.46 0.19 2.72", "H -1.51 -1.33 2.50", "H 0.67 -0.24 2.79"], "nearest_atoms_of_the_slab": ["W 0.00 0.00 0.00", "W -0.96 2.63 -0.06", "W -2.76 0.03 -0.01", "W -3.71 2.66 -0.09", "W 1.80 2.60 -0.04", "W -1.84 -2.56 -0.13", "W 2.74 0.01 -0.13", "W -1.85 5.22 -0.12", "W -5.51 0.04 -0.11", "W -4.58 5.19 -0.11", "W 0.90 -2.57 -0.12", "W 0.89 5.21 -0.14", "W 4.54 2.62 -0.11"]}}, "as_the_other_functionals_relaxed_it": {"rev-vdW-DF2": {"lattice_longer_by_percent": 0.3, "bond_from_its_C_to_W_ang": 2.2}, "vdW-DF2": {"lattice_longer_by_percent": 2.7, "binding": "4 of its C are each bonded to 1 W of the surface; 1 of its C is bonded to 2 W of the surface.", "bond_from_its_C_to_W_ang": 2.36}}, "orbital_levels_from_the_vacuum_eV": {"about": "An empty level within 1.2 eV of the vacuum is left out.", "r²SCAN+rVV10": {"free_adsorbate": {"highest_filled": -5.7}}}, "runs_below": "They are those on the slab with its adsorbate, and any that ran out of memory. The references' had like inputs, and are left out with their warnings. The first steps were stopped after six on purpose, which the DFT code can call a failure.", "run_times": ["relaxations with a learned potential, and not DFT (77 atoms): 26 s on one shared H100.", "search for poses with the learned potential PET-MAD-S 1.6.0 and D3 (77 atoms): 638 s on 16 vCPUs (Intel Xeon).", "r²SCAN+rVV10 first steps from several poses in the DFT code, 3 runs (77 atoms): 910 to 1,767 s each on 8 vCPUs (AMD EPYC, Intel Xeon).", "r²SCAN+rVV10 relaxation, 3 runs (77 atoms): 542 to 886 s each on 8 vCPUs (AMD EPYC, Intel Xeon).", "run in the DFT code that needed more memory, 2 runs: 329 to 479 s each on 8 vCPUs (AMD EPYC).", "r²SCAN+rVV10 single point (77 atoms): 320 s on 16 vCPUs (AMD EPYC).", "r²SCAN+rVV10 single point (77 atoms): 351 s on 8 vCPUs (AMD EPYC).", "rev-vdW-DF2 relaxation (77 atoms): 473 s on 8 vCPUs (AMD EPYC).", "rev-vdW-DF2 single point (77 atoms): 135 s on 8 vCPUs (AMD EPYC).", "vdW-DF2 relaxation (77 atoms): 730 s on 8 vCPUs (AMD EPYC).", "vdW-DF2 single point (77 atoms): 59 s on 16 vCPUs (AMD EPYC)."]}